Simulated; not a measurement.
{"step": "RuO(C6H6)* → Ru(C6H6)* + O*", "abbreviations": {"C6H6": "benzene, C6H6"}, "face": "Ru(10-11)", "about": "Part of a network of reactions for the thermal atomic layer deposition of Ru on itself. The slab was cut from the crystal at rev-vdW-DF2's lattice (a = 2.711, c = 4.276 Å), and is 6.5 Å thick, with its lowest 50% of atoms held. In rev-vdW-DF2 its surface energy is 10% above that of the lowest face that was tried, (0001). In rev-vdW-DF2's tests of this slab with Cl, CO and an adatom, a finer k-mesh than the energies' moved an energy of adsorption by up to 0.02 eV (1.0%), a wider cell (where the site was the same) by 0.008 eV (0.4%), and more held layers by 0.09 eV (4.8%), where the percentages are of those energies' mean size.", "method": "Plane-wave PAW DFT in our DFT code. rev-vdW-DF2 made the structures and vibrations, from starts that learned potentials proposed, and r²SCAN+rVV10, optB88-vdW and RPBE are single points on those structures. optB88-vdW is close kin to rev-vdW-DF2, so their agreement shows little, and RPBE has no dispersion, so it binds large fragments too weakly. A star marks what is adsorbed. Each fragment is alone in its cell on a clean face, where a film that grows is crowded and rough. Energies are electronic, with no zero-point energy unless they say so. The slab is Ru56, with its lowest 28 atoms held, in a cell of 0.93 nm² by 25 Å, with a dipole correction. Its k-mesh is 2×2 shifted for structures and 3×3 for energies, which are extrapolated from a Gaussian smearing of 0.2 eV. Each energy had a search for lower electronic states. rev-vdW-DF2's also tested for a magnet, and the other methods have spin only where it found one. Wavenumbers are with the slab held still, so by the reduced mass the stretch of a bond to one of its atoms is too low, by up to about half where that atom is much the lighter. Reactants and products are each at their lowest found, and apart, from runs that aren't among those timed here. Atoms count as bonded within 1.22 times the sum of their covalent radii plus 0.1 Å, and hollows of different stacking aren't told apart.", "search": "The learned potential PET-MAD began 18 scans and 40 guesses with the bonds half made, and refined the lowest, which it also tried at 24 other places. Another learned potential climbed from 32 copies of the lowest tops. DFT tried 4 of the lowest paths, and a lower one may exist. Moves between sites and conformers are taken to be faster than the step. One calculator jumped between all these structures, which is the likely cause of any warning on its trajectory's energy.", "known_errors": ["Against 15 barriers of small molecules on Ru, Rh, Ir and NiAl, derived from measurements (three are those of functionals that match molecular beams, one of them RPBE), the mean absolute error was 0.41 eV (46% of the mean size) in rev-vdW-DF2, 0.50 (55%) in r²SCAN+rVV10, 0.35 (39%) in optB88-vdW and 0.16 (18%) in RPBE. On average rev-vdW-DF2 put the 7 from the gas 0.56 eV (77%) too low, the 5 splittings on the surface 0.29 eV (31%) too low and the 3 recombinations 0.28 eV (22%) too high. In rev-vdW-DF2, 29 differences between them of over 0.2 eV (0.87 on average) were 58% off, and 86% had the right sign. So rev-vdW-DF2 missed our pass mark (0.2 eV and 25%, with differences under 50% off and 85% right in sign). RPBE met it. Trends between faces are barely tested. No measured case had a halogen, a precursor or a large ligand, or was on Mo or a silicide.", "In all 26 whole reactions that were checked against tabulated enthalpies (of metal halides, carbonyls and RuO₄), all four methods put the way from the gaseous precursor to the film too far uphill, by a mean 1.6 to 1.9 eV a molecule (47% to 57% of the mean size). Their spread doesn't show this error, and how it's shared among the steps is unknown.", "A random 162 steps were searched again on PET-MAD alone, about three times as hard and from another seed. In rev-vdW-DF2 its top was over 0.1 eV lower (about 14% of a typical barrier) in 24, and that much higher in 11. Only 10 of the lower ones were converged saddles that lead to the products, and those were at most 0.5 eV lower.", "As a test of the program alone, VASP made r²SCAN+rVV10 single points on the same structures for 1099 steps of smaller fragments without spin. Its barriers differed from our DFT code's by a mean 0.004 eV (0.6% of their mean size), and by at most 0.03."], "outcome": "The top is a saddle that was converged on DFT's forces, with a negative curvature along its mode. DFT relaxations from its two sides gave the structures before and after it. Those could stop at 0.05 eV/Å, so either may be a shelf and no true minimum.", "top_above_the_reactants_eV": {"rev-vdW-DF2": 0.32, "r²SCAN+rVV10": 0.38, "optB88-vdW": 0.29, "RPBE": 0.31, "range": "0.09 eV, 28% of their mean size (0.09 eV without RPBE)"}, "reaction_energy_eV": {"rev-vdW-DF2": -0.27, "r²SCAN+rVV10": -0.27, "optB88-vdW": -0.16, "RPBE": -0.09, "range": "0.18 eV, 91% of their mean size (0.11 eV without RPBE)", "signs": "agree"}, "rates": {"about": "By transition-state theory, at kT/h over the highest in free energy of the top and the two sides, with no tunnelling, diffusion or count of equivalent paths. Where two fragments meet, a constant is per site, and is to be multiplied by both coverages. The adsorbate's atoms vibrate harmonically on a rigid slab, with imaginary modes and those under 50 cm⁻¹ raised to that, which understates the entropy of what is loosely bound.", "°C": [200, 300, 400], "forward": {"rev-vdW-DF2_zero_point_change_to_the_top_eV": -0.01, "rev-vdW-DF2_prefactor_over_the_top_at_300_°C_per_s": "5.3e+12", "log10_rate_constant_per_s": {"rev-vdW-DF2": [9.4, 10.0, 10.4], "r²SCAN+rVV10": [8.7, 9.5, 10.0], "optB88-vdW": [9.6, 10.2, 10.6], "RPBE": [9.4, 10.1, 10.5], "range": [0.9, 0.7, 0.6], "range_without_RPBE": [0.9, 0.7, 0.6]}}, "backward": {"rev-vdW-DF2_zero_point_change_to_the_top_eV": 0.04, "rev-vdW-DF2_prefactor_over_the_top_at_300_°C_per_s": "9.6e+12", "log10_rate_constant_per_s": {"rev-vdW-DF2": [6.2, 7.4, 8.3], "r²SCAN+rVV10": [5.6, 6.9, 7.8], "optB88-vdW": [7.7, 8.6, 9.3], "RPBE": [8.2, 9.1, 9.7], "range": [2.6, 2.2, 1.9], "range_without_RPBE": [2.1, 1.7, 1.5]}}}, "in_rev-vdW-DF2": {"apart": {"RuO(C6H6)*": "Ru to 4 Ru; C to 1 Ru (×4); O to 2 Ru", "Ru(C6H6)*": "Ru to 4 Ru; C to 1 Ru (×5)", "O*": "O to 3 Ru"}, "along_the_path": {"before": {"eV_against_the_top_on_the_structures_mesh": -0.31, "parting_Ru1–O14_Å": 1.94, "bonded": "Ru to 4 Ru; C to 1 Ru (×4); O to 2 Ru"}, "top": {"eV_against_the_top_on_the_structures_mesh": 0.0, "parting_Ru1–O14_Å": 2.45, "bonded": "Ru to 4 Ru; C to 1 Ru (×4); O to 3 Ru"}, "after": {"eV_against_the_top_on_the_structures_mesh": -0.16, "parting_Ru1–O14_Å": 3.02, "bonded": "Ru to 5 Ru; C to 1 Ru (×4); O to 3 Ru"}}, "at_the_top": {"bonds_to_the_slab_Å": {"Ru1–Ru(s)": [2.41, 2.46, 2.61, 2.64], "C6–Ru(s)": [2.27], "C8–Ru(s)": [2.19], "C10–Ru(s)": [2.23], "C12–Ru(s)": [2.25], "O14–Ru(s)": [2.02, 2.03, 2.19]}, "own_bonds_Å": {"Ru1–C2": 2.16, "Ru1–C4": 2.43, "C2–C4": 1.42, "C4–C6": 1.46, "C6–C8": 1.44, "C8–C10": 1.46, "C2–C12": 1.46, "C10–C12": 1.43}, "bader_charge_e": -1.02, "bader_charges_e": {"Ru1": 0.23, "C2": -0.12, "C4": -0.09, "C6": -0.1, "C8": -0.11, "C10": -0.11, "C12": -0.1, "O14": -0.89}, "work_function_eV": {"clean": 5.2, "with_it": 4.19}, "d_band_centre_of_the_bonded_atoms_when_clean_eV": -1.38, "largest_move_of_a_slab_atom_Å": 0.18, "wavenumbers_cm-1": "163i 89 99 127 141 162 188 215 298 329 340 415 451 499 539 552 583 682 746 776 813 837 857 876 928 947 984 1080 1110 1125 1283 1315 1347 1363 1403 1428 2949 3026 3037 3050 3055 3068", "structure_Å": "Ru1 0.00 0.00 1.50; C2 1.70 0.18 2.83; H3 1.20 -0.41 3.62; C4 1.41 1.56 2.71; H5 0.57 2.00 3.25; C6 2.45 2.50 2.27; H7 2.29 3.53 2.57; C8 3.80 2.03 2.11; H9 4.63 2.68 2.42; C10 4.05 0.59 2.08; H11 5.08 0.26 2.24; C12 2.98 -0.33 2.35; H13 3.25 -1.35 2.64; O14 -2.45 -0.03 1.37; Ru(s) 0.91 1.38 -0.26; Ru(s) 0.90 -1.47 -0.25; Ru(s) -1.72 1.37 0.10; Ru(s) -1.72 -1.43 0.10; Ru(s) 3.16 2.69 0.12; Ru(s) 3.24 -0.12 0.13; Ru(s) -3.90 -0.05 -0.27"}}, "notes_on_the_results": {"doubts": ["Ru(C6H6)* has a ring that lies on the slab, and holds its Ru by only one carbon, so it's well on the way to splitting."]}, "run_times": ["a search for a fragment's poses with the learned potential PET-MAD (70 atoms): 596 s on 16 vCPUs (AMD EPYC).", "a search for a step's saddles with the learned potential PET-MAD (70 atoms): 646 s on 16 vCPUs (AMD EPYC).", "rev-vdW-DF2 search for a saddle and its ends in our DFT code, with the learned potential PET-MAD choosing the steps, 2 runs (70 atoms): 498 to 801 s each on 16 vCPUs (AMD EPYC, Intel Xeon).", "rev-vdW-DF2 relaxation of a slab in our DFT code (56 atoms): 27 s on 16 vCPUs (AMD EPYC).", "rev-vdW-DF2 single point on a slab in our DFT code, with a search for lower electronic states, 3 runs (56 to 70 atoms): 19 to 386 s each on 16 vCPUs (AMD EPYC).", "r²SCAN+rVV10 single point on a slab in our DFT code, with a search for lower electronic states, 2 runs (56 to 70 atoms): 107 to 315 s each on 16 vCPUs (AMD EPYC, Intel Xeon).", "optB88-vdW single point on a slab in our DFT code, with a search for lower electronic states, 2 runs (56 to 70 atoms): 56 to 68 s each on 16 vCPUs (AMD EPYC, Intel Xeon).", "RPBE single point on a slab in our DFT code, with a search for lower electronic states, 2 runs (56 to 70 atoms): 29 to 108 s each on 16 vCPUs (AMD EPYC, Intel Xeon).", "searches for saddles and their ends with a learned potential, and not DFT (70 atoms): 18 s on one shared H100.", "rev-vdW-DF2 force constants of an adsorbate by finite differences in our DFT code, 3 runs (70 atoms): 370 to 426 s each on 16 vCPUs (AMD EPYC)."]}